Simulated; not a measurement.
{"formula": "Y3Mg3Ag2Al", "space_group": "P-62m", "property": "Bader charges", "method": {"name": "r²SCAN, with Bader's analysis of the density", "program": "our DFT code", "known_error": "In our tests on over 100 crystals, our DFT code's and VASP's mean charges of an element differed by 0.01 e in the median, and by about 0.3 e at most, in perchlorates, where our DFT code's match a calculation with all the electrons."}, "notes": ["A Bader charge is not an oxidation state: in a salt it's usually smaller, and in an alloy it also counts how the atoms share the space.", "Our own script averages the atoms' charges, and gives any maximum of the density on a bond between two like atoms of a non-metal or metalloid to those atoms.", "Electrons between the atoms, as in an electride, count as an atom's unless the density has a maximum there."], "structure": {"cell": {"a": 7.652, "c": 4.202}, "sites": [["Y", "3f", 0.4142, 0, 0], ["Mg", "3g", 0.7547, 0, 0.5], ["Ag", "2d", "1/3", "2/3", 0.5], ["Al", "1a", 0, 0, 0]], "relaxed_in": "r²SCAN", "starting_structure": "a calculated one from the Open Quantum Materials Database"}, "values": {"mean_charges_e": {"Y": 1.54, "Mg": 1.26, "Ag": -2.6, "Al": -3.21}, "mean_basin_volumes_Å3": {"Y": 18.8, "Mg": 9.2, "Ag": 40.8, "Al": 47.4}}, "ground_state": {"method": "r²SCAN", "program": "our DFT code", "energy_above_hull_meV_per_atom": 50, "magnetic_order": "none"}, "run_times": {"this_property": ["Our DFT code, r²SCAN single point with Bader charges (9 atoms, 588 k-points): 25 s on 4 vCPUs (AMD EPYC)."]}}